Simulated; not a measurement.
{"formula": "CoPtCl6", "space_group": "C2/c", "property": "orbital make-up of the electronic states", "method": {"name": "r²SCAN+U+rVV10 (U = 2.3 eV on Co), with Löwdin's projections of the states", "program": "our DFT code", "known_error": "In our tests on eleven compounds of Cr to Ni, VASP's U, which acts on other orbitals than our DFT code's, gave the d states 1 to 9 points more of the valence edge, in one made the lowest empty state another band's, and moved the d states' centre up by up to 0.4 eV and the anion's p down by up to 0.6 in the five where those were compared, while another choice of orbitals often changes a share by 10 to 60% of itself."}, "notes": ["Our DFT code projects the states on free atoms' orbitals, made orthogonal by Löwdin's method, and our own script averages over energy, so counts and shares are approximate.", "A shell's centre is the mean energy of the middle 80% of its filled states, over all its element's atoms, and its marks are the means around their 10% and 90% points. Its count includes its share of the bonds, so a formally empty shell has one too.", "Energies are from the valence-band top, and states are counted down to −12 eV, or −17 for Cl 3p. A shell may have gaps between its marks, so its centre is a mean and needn't be a level. Weight in a distant band can pull a mark far out, and the centre too.", "The U lowers the filled states of the shell that it acts on and raises the empty ones, so these figures depend on its size.", "The shares of the highest filled and the lowest empty state are means over any states that are degenerate with them. Those within 0.3 eV can differ, since a flatter band nearby can outweigh that state.", "The rest of the states lies in shells that aren't named, such as most elements' outer s, or in no orbital, as between the atoms. Most metals' empty p shells aren't projected on, so their neighbours' counts and shares take in part of that weight.", "These states are calculated without spin–orbit coupling, which would split Pt 5d.", "The remaining notes are on the crystal's structure and ground state.", "The crystal's structure is within 0.1 Å of space group P-31c.", "In our tests on five chlorides and bromides, the gap in r²SCAN with a U was up to 1.5 eV too narrow.", "r²SCAN+U+rVV10 can choose the wrong magnetic order, or give one to a crystal that really has none.", "With a U, an order of the d orbitals can distort a crystal far more than it really does."], "caution": "The crystal's structure or ground state is in some doubt; see the notes after the results.", "values": {"filled_shells": {"Co 3d": {"electrons_per_atom": 7.2, "centre_eV": -2.87, "lower_mark_eV": -4.9, "upper_mark_eV": -0.5}, "Pt 5d": {"electrons_per_atom": 8.0, "centre_eV": -3.6, "lower_mark_eV": -5.3, "upper_mark_eV": -0.5}, "Cl 3p": {"electrons_per_atom": 5.4, "centre_eV": -2.26, "lower_mark_eV": -5.0, "upper_mark_eV": -0.4}}, "shares_within_0.3_eV_of_the_valence_band_top_percent": {"Cl 3p": 70, "Pt 5d": 15, "Co 3d": 14, "the rest": 1}, "shares_within_0.3_eV_of_the_conduction_band_bottom_percent": {"Cl 3p": 56, "Pt 5d": 38, "Co 3d": 1, "the rest": 5}, "shares_of_the_highest_filled_state_percent": {"Cl 3p": 66, "Pt 5d": 21, "Co 3d": 13, "the rest": 1}, "shares_of_the_lowest_empty_state_percent": {"Cl 3p": 54, "Pt 5d": 39, "Co 3d": 1, "the rest": 5}}, "structure": {"cell": {"a": 6.042, "b": 10.537, "c": 11.353, "beta": 90.42}, "sites": [["Co", "4e", 0, 0.0004, 0.25], ["Pt", "4e", 0, 0.3333, 0.25], ["Cl", "8f", 0.1473, 0.1738, 0.3691], ["Cl", "8f", 0.1654, 0.4881, 0.3686], ["Cl", "8f", 0.1856, 0.1617, 0.8679]], "relaxed_in": "r²SCAN+U+rVV10 (U = 2.3 eV on Co)", "starting_structure": "a guess, made by putting other elements into another crystal's structure, and relaxing or resizing it with learned potentials"}, "ground_state": {"method": "r²SCAN+U+rVV10", "program": "our DFT code", "energy_above_hull_meV_per_atom": 0, "magnetic_order": "antiferromagnetic"}, "notes_on_the_results": {"notes": ["The remaining notes are on the crystal's structure and ground state.", "The crystal's relaxation began in space group P-31c with 16 atoms in the primitive cell, and didn't keep that symmetry.", "The electrons with a U may settle in several states, and this is the lowest that a search found in this cell."]}, "run_times": {"this_property": ["Our DFT code, r²SCAN+U+rVV10 single point with density of states (16 atoms, 75 k-points, 605-point k-mesh for the density of states, spin-polarised): 2.3 min on 16 vCPUs (AMD EPYC)."]}}